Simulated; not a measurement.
{"formula": "Cs2Se3", "space_group": "Cmc2_1", "property": "spontaneous polarisation and its reversal", "method": {"name": "r²SCAN+rVV10, with a search for a non-polar structure from which the Berry phase could be followed, at 0 K", "program": "The DFT code, with our own scripts for that search", "known_error": "In our tests on eight crystals a second program repeated the reference's energy within about 4 meV per atom, but those references all had sound paths to their crystals, and lay less than 200 meV per atom above them."}, "notes": ["The reference was relaxed with its symmetry held, and is given with its own axes, origin and order of sites.", "Of six far references that were found, DFT was given only the two that a learned potential, PET-OMat, chose after relaxing each itself. No value here is the potential's."], "caution": "Some of these results are doubtful; see the notes after them.", "values": {"spontaneous_polarisation_μC_per_cm2": null, "switching_barrier_upper_bound_meV_per_atom": null, "polar_well_depth_upper_bound_meV_per_atom": null, "ideal_switching_field_upper_bound_MV_per_cm": null, "reference_energy_above_the_crystal_meV_per_atom": 123, "reference_structure": {"space_group": "Cmce", "cell": {"a": 7.525, "b": 11.621, "c": 7.498}, "sites": [["Cs", "8f", 0, 0.179, 0.3944], ["Se", "4a", 0, 0, 0], ["Se", "8e", 0.25, 0.4382, 0.25]]}}, "structure": {"cell": {"a": 7.907, "b": 11.497, "c": 8.147}, "sites": [["Cs", "4a", 0, 0.076, 0], ["Cs", "4a", 0, 0.4052, 0.2213], ["Se", "4a", 0, 0.2877, 0.6777], ["Se", "8b", 0.2375, 0.3328, 0.8463]], "relaxed_in": "r²SCAN+rVV10", "starting_structure": "a measured one from the Crystallography Open Database"}, "ground_state": {"method": "r²SCAN+rVV10", "program": "dft", "energy_above_hull_meV_per_atom": 0, "magnetic_order": "none"}, "notes_on_the_results": {"notes": ["No polarisation or barrier is given. The reference is a non-polar structure halfway to the reversed crystal, but it has no gap, or one under 0.15 eV, in r²SCAN+rVV10 (whose gaps are usually too narrow). Each atom is taken straight to a nearby place of its kind in the reversed copy, so routes on which a group turns far, and most on which layers slide, aren't tried.", "With no path to it, a reference this high says little of how firmly the crystal is polar, and no depth is given for the polar well.", "The search went on to far references, which take a large shear, or a shift of over 1.2 Å for some atom or 0.56 Å as a root mean square. Their paths' values are printed only for comparison, since a real crystal may well not switch by so long a route.", "A far one, in space group Cmcm, lies 132 meV per atom above the crystal. Its unrelaxed path's barrier is 132 meV per atom, and it carries 14.6 μC/cm².", "A far one, in space group I4/mmm, lies 203 meV per atom above the crystal. It gives no polarisation, since it has no gap, or one under 0.15 eV, in r²SCAN+rVV10 (whose gaps are usually too narrow).", "The remaining notes are on the crystal's structure and ground state.", "At its size, the gap in r²SCAN+rVV10 is typically 20 to 40% too narrow, by our tests, and can be under half the real one."]}, "run_times": {"this_property": ["r²SCAN+rVV10 relaxation, 3 runs (10 atoms, 36 k-points): from 21 s (7 steps) to 32 s (10 steps) on 4 vCPUs (AMD EPYC), summing to 76 s.", "r²SCAN+rVV10 relaxation, 4 runs (10 atoms): from 7 s (90 k-points, 2 steps) to 16 s (128 k-points, 5 steps) on 16 vCPUs (AMD EPYC), summing to 48 s.", "r²SCAN+rVV10 single point, 2 runs (10 atoms, 300 k-points): 10 to 12 s each on 16 vCPUs (AMD EPYC).", "The learned potential PET-OMat, screening of polarisation-switching paths (10 atoms, 6 paths): 36 s on 4 vCPUs (Intel Xeon).", "r²SCAN+rVV10 single point with band energies (10 atoms, 60 k-points, bands at 72 k-points): 17 s on 16 vCPUs (AMD EPYC).", "r²SCAN+rVV10 single point with band energies (10 atoms, 60 k-points, bands at 4 k-points): 13 s on 4 vCPUs (AMD EPYC).", "r²SCAN+rVV10 single point with Berry-phase polarisation, 10 runs (10 atoms, 5×5×5 k-mesh): 85 s to 1.8 min each on 4 vCPUs (AMD EPYC), summing to 16 min.", "Together these used 96 vCPU-minutes."]}}